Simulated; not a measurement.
{"formula": "Tl2UO4", "space_group": "I4/mmm", "property": "refractive index and optical absorption", "method": {"name": "r²SCAN by independent particles, moved to HSE06's gap, without excitons, local fields, phonons or spin–orbit coupling", "program": "dft", "known_error": "In our tests on 54 crystals with direct gaps over 1.2 eV, it missed the refractive index measured below the gap by 3% on average, while Abbe numbers were about a quarter too high, and absorption near the edge was often only half the measured."}, "notes": ["With an empty 5f shell, the real absorption can begin far under HSE06's gap. UO₃'s begins about 1 eV under it (Wei et al., Chem. Sci. 16, 6744, 2025), and uranyl salts absorb from 2.5 eV (Skrodzki et al., Sci. Rep. 8, 11629, 2018), though our HSE06 gives UO₂F₂ a gap of 5.0 eV. If p, d or f levels of Tl and uranium form a band edge, spin–orbit coupling mixes them, which can brighten a weak or forbidden transition, though not one that parity forbids, and can shrink the spread between polarisations. r²SCAN misplaces the f levels of uranium, so the transitions from or to them are unreliable.", "The onsets share the error of HSE06's gap. In our three tests on gaps that end in an empty f level, HSE06 without spin–orbit coupling lay 0 to 1.1 eV above the measured optical gap.", "The remaining notes are on the crystal's structure and ground state.", "Where empty 5f levels set the gap, that in r²SCAN can be far narrower than a hybrid functional's, and we haven't tested it against measurement.", "With spin–orbit coupling a gap in r²SCAN is usually too narrow, so it needn't be nearer the real one than the gap without."], "caution": "Some of these results are doubtful; see the notes after them.", "values": {"refractive_index_at_long_wavelengths": 2.19, "electronic_permittivity": 4.81, "refractive_index_at_589_nm": 2.27, "refractive_index_at_589_nm_by_polarisation": {"across c": 2.24, "along c": 2.32}, "birefringence_at_long_wavelengths": 0.083, "birefringence_at_589_nm": 0.078, "abbe_number": 22, "onset_of_direct_absorption_at_1_per_μm_eV": 3.87, "onset_above_band_gap_eV": 0.81, "onset_of_direct_absorption_at_10_per_μm_eV": 4.41, "direct_absorption_at_589_nm_per_μm": 0, "efficiency_of_an_ideal_solar_cell_0.5_μm_thick_by_direct_absorption_percent": 0.4}, "structure": {"cell": {"a": 4.354, "c": 13.865}, "sites": [["Tl", "4e", 0, 0, 0.3463], ["U", "2a", 0, 0, 0], ["O", "4c", 0, 0.5, 0], ["O", "4e", 0, 0, 0.1386]], "relaxed_in": "r²SCAN", "starting_structure": "a calculated one from the Materials Project"}, "ground_state": {"method": "r²SCAN", "program": "dft", "energy_above_hull_meV_per_atom": 13, "magnetic_order": "none"}, "notes_on_the_results": {"notes": ["Every transition is moved up by 1.55 eV, which makes the least direct gap 3.36 eV, as in HSE06. The band gap in HSE06 is 3.06 eV, and without phonons nothing is absorbed between the two.", "The transition across r²SCAN's least direct gap, at Γ, is forbidden or nearly so: its Kane energy 2|p|²/m is under 0.01 eV. The first transition at that point whose mean Kane energy is 1 eV or more lies 1.34 eV higher.", "Direct absorption that is under 1 per μm, but can still matter in a thick piece, begins at the least direct gap of 3.36 eV.", "Some polarisation reaches 1 per μm at 3.84 eV, and at 3.97 eV all of them do, a spread of 0.13 eV. By axis, it is first reached at 3.97 eV across c and 3.84 eV along c.", "Up to 10 eV, the mean ε₂, smoothed by 0.1 eV, has peaks of 4.5 at 5.8 eV, 7.9 at 7.0 eV and 7.9 at 7.7 eV.", "Sunlight (AM1.5G) offers 1.6 mA/cm² above the band gap of 3.06 eV, of which a film 500 nm thick on a mirror, with no reflection at its front, absorbs 0.2 by direct transitions. With only the radiative loss of a perfect absorber with that gap, a film's efficiency would be 0.4%.", "Spin–orbit coupling, which is left out, narrows the least direct gap by 0.17 eV, and may move the onsets by as much. A solar cell's efficiency could be far from this one.", "The remaining notes are on the crystal's structure and ground state.", "The crystal lies 13 meV per atom above another structure of this formula, one from our own calculations in space group Cmce."]}, "run_times": {"this_property": ["HSE06 single point with band energies (7 atoms, 64 k-points, bands at 4 k-points): 25 s on 16 vCPUs (Intel Xeon Platinum 8488C).", "r²SCAN single point with independent-particle optics (7 atoms, 147 k-points, 71 bands, k·p interpolation between the k-points): 22 s on 4 vCPUs (Intel Xeon).", "r²SCAN single point with independent-particle optics (7 atoms, 147 k-points, 1 k-point for the optics, 24 empty bands): 9 s on 4 vCPUs (Intel Xeon).", "Together these used 8.7 vCPU-minutes."]}}